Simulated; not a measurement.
{"step": "Si3H8* → SiH3SiH2SiH2* + H*", "covered_by": "F*, 18 in the cell, or 14.5 a nm²", "face": "tetragonal MoSi₂(112)", "about": "Part of a network of reactions for the thermal atomic layer deposition of MoSi2 on itself. The slab was cut from the crystal at rev-vdW-DF2's lattice (a = 3.215, c = 7.867 Å), and is 8.3 Å thick, with its lowest 57% of atoms held and Si outermost. In rev-vdW-DF2 it had the lowest surface energy of 19 endings of 9 low-index faces that aren't polar, each in its smallest cell, at chemical potentials midway between those of the film's equilibria with its two neighbouring solids. In rev-vdW-DF2's tests of this slab with Cl, CO and an adatom, a finer k-mesh than the energies' moved an energy of adsorption by up to 0.02 eV (1.8%), a wider cell (where the site was the same) by 0.03 eV (2.3%), and more held layers by 0.09 eV (7.4%), where the percentages are of those energies' mean size. Its outer atoms shift off their symmetric places, in patterns that lie within 0.02 eV a cell of one another. The film is taken to be this form of the crystal, though it may grow in another, or be amorphous.", "method": "Plane-wave PAW DFT in our DFT code. rev-vdW-DF2 made the structures and vibrations, from starts that learned potentials proposed, and r²SCAN+rVV10, optB88-vdW and RPBE are single points on those structures. optB88-vdW is close kin to rev-vdW-DF2, so their agreement shows little. RPBE has no dispersion, so it binds large fragments too weakly, to the slab and to each other. A star marks what is adsorbed. Energies are electronic, with no zero-point energy unless they say so. PET-MAD ran with D3 dispersion. The slab is Mo24Si60, with its lowest 48 atoms held, in a cell of 1.24 nm² by 30 Å, with a dipole correction. Its k-mesh is 2×2 shifted for structures and 3×3 for energies, which are extrapolated from a Gaussian smearing of 0.2 eV. Each energy had a search for lower electronic states. rev-vdW-DF2's also tested for a magnet, and the other methods have spin only where it found one. In a bond or a structure the slab's atoms are marked (s) and the layer's (l), and z is from the slab's highest atom under the layer alone. Atoms count as bonded within 1.22 times the sum of their covalent radii plus 0.1 Å, and hollows of different stacking aren't told apart. Wavenumbers are with the slab held still, so by the reduced mass the stretch of a bond to one of its atoms is too low, by up to about half where that atom is much the lighter. The layer is held still too, so the stretch of a heavy atom's bond to one of its light atoms can be several times too low. The layer's copies are spectators, and whatever the equation names is added to them. Every structure has that same count, which stay whole on the slab but are arranged anew, and its energy is taken against the layer alone, as its own search arranged it, which needn't be the lowest way. What is added can squeeze the spectators into the rest of a small cell, which can cost more than on a wide face at this coverage. Only a metal atom that is added, bare or in a complex, may bond to spectators, and not if one of its ligands is their like. Any other bond to one counts as another species, and so as another step. Whether such a layer would form, or last at a process's temperature, isn't tested here. Each reactant and product is at its lowest found, in a cell of its own with the whole layer. But Si3H8* was sought by landing the free molecule, so a lower form may lie behind a barrier. A path may pass through such a form, and the values still count from the given one.", "the_layer_alone_in_rev-vdW-DF2": {"copies_by_their_bonds": {"F to 1 Si": 13, "F to 1 Mo and 1 Si": 3, "F to 2 Si": 2}, "it_rebuilds_the_face": "It moves atoms of the slab by up to about 1.5 Å."}, "search": "The learned potential PET-MAD began 18 scans and 40 guesses with the bonds half made, tried tops in 112 further arrangements of the spectators, and refined the lowest. Another search began from a low pose of Si3H8* that DFT had relaxed. DFT tried only the lowest few paths, and a lower one may exist. Moves between sites, of the spectators too, are taken to be faster than the step.", "known_errors": ["Against 15 barriers of small molecules on Ru, Rh, Ir and NiAl, derived from measurements (three are those of functionals that match molecular beams, one of them RPBE), the mean absolute error was 0.41 eV (46% of the mean size) in rev-vdW-DF2, 0.50 (55%) in r²SCAN+rVV10, 0.35 (39%) in optB88-vdW and 0.16 (18%) in RPBE. On average rev-vdW-DF2 put the 7 from the gas 0.56 eV (77%) too low, the 5 splittings on the surface 0.29 eV (31%) too low and the 3 recombinations 0.28 eV (22%) too high. In rev-vdW-DF2, 29 differences between them of over 0.2 eV (0.87 on average) were 58% off, and 86% had the right sign. So rev-vdW-DF2 missed our pass mark (0.2 eV and 25%, with differences under 50% off and 85% right in sign). RPBE met it. Trends between faces are barely tested. No measured case had a halogen, a precursor or a large ligand, or was on Mo or a silicide.", "That check is of clean faces. Among spectators only two values were checked, water's binding among O on Ru and CO's barrier to burning among O on Rh (with 0.44 of a layer, against the measured 0.5), and the mean absolute error was 0.18 eV (20% of the mean size) in rev-vdW-DF2, 0.33 (37%) in r²SCAN+rVV10, 0.18 (21%) in optB88-vdW and 0.27 (30%) in RPBE. These are too few for a pass.", "A lower arrangement may exist. A fragment that is no step's reactant has seldom had such a start.", "Of 161 random states and tops on covered faces, a search twice as long from another seed found one lower by over 0.1 eV for 29 (18%), by 1.12 eV at most, and only a higher one for 25. It found one for 1 of the 2 that had none.", "In 14 random cases with no spin in the narrower cells, VASP's r²SCAN+rVV10 gave the saddles' heights over their two ends within 0.008 eV of this program's on average (1.0% of their mean size), and 0.04 eV at worst."], "outcome": "The top is a saddle that was converged on DFT's forces, with a negative curvature along its mode. DFT relaxations from its two sides gave the structures before and after it. Those could stop at 0.05 eV/Å, so either may be a shelf and no true minimum.", "top_above_the_reactants_eV": {"covered": {"r²SCAN+rVV10": 1.62, "optB88-vdW": 1.74, "RPBE": 2.18}, "clean": {"rev-vdW-DF2": 0.3, "r²SCAN+rVV10": 0.32, "optB88-vdW": 0.39, "RPBE": 0.46}}, "top_above_the_free_molecule_eV": {"covered": {"r²SCAN+rVV10": 1.02, "optB88-vdW": 0.96, "RPBE": 2.49, "signs": "agree"}, "clean": {"rev-vdW-DF2": -0.24, "r²SCAN+rVV10": -0.21, "optB88-vdW": -0.25, "RPBE": 0.74}}, "top_above_the_products_eV": {"covered": {"r²SCAN+rVV10": 1.74, "optB88-vdW": 1.48, "RPBE": 1.4}, "clean": {"rev-vdW-DF2": 1.46, "r²SCAN+rVV10": 1.65, "optB88-vdW": 1.53, "RPBE": 1.6}}, "reaction_energy_eV": {"covered": {"rev-vdW-DF2": 0.19, "r²SCAN+rVV10": -0.12, "optB88-vdW": 0.25, "RPBE": 0.78, "range": "0.90 eV, 269% of their mean size (0.37 eV without RPBE)", "signs": "differ"}, "clean": {"rev-vdW-DF2": -1.16, "r²SCAN+rVV10": -1.33, "optB88-vdW": -1.14, "RPBE": -1.14}}, "rise_of_the_top_from_the_clean_face_eV": {"r²SCAN+rVV10": 1.22, "optB88-vdW": 1.21, "RPBE": 1.75, "signs": "agree"}, "rates": {"about": "By transition-state theory, at kT/h over the highest in free energy of the top and the two sides, with no tunnelling, diffusion or count of equivalent paths. Where two fragments meet, a constant is per site, and is to be multiplied by both coverages. The adsorbate's atoms vibrate harmonically on a rigid slab, with imaginary modes and those under 50 cm⁻¹ raised to that, which understates the entropy of what is loosely bound. They leave out the layer's own vibrations and the entropy of its arrangements.", "°C": [200, 300, 400], "forward": {"rev-vdW-DF2_zero_point_change_to_the_top_eV": -0.02, "rev-vdW-DF2_prefactor_over_the_top_at_300_°C_per_s": "5.9e+11", "log10_rate_constant_per_s": {"rev-vdW-DF2": [-5.7, -2.7, -0.5], "r²SCAN+rVV10": [-5.3, -2.4, -0.3], "optB88-vdW": [-6.6, -3.4, -1.1], "RPBE": [-11.3, -7.3, -4.5], "range": [6.0, 4.9, 4.2], "range_without_RPBE": [1.3, 1.0, 0.8]}}, "backward": {"rev-vdW-DF2_zero_point_change_to_the_top_eV": -0.03, "rev-vdW-DF2_prefactor_over_the_top_at_300_°C_per_s": "4.2e+12", "log10_rate_constant_per_s": {"rev-vdW-DF2": [-2.7, 0.0, 1.8], "r²SCAN+rVV10": [-5.6, -2.4, -0.2], "optB88-vdW": [-2.9, -0.2, 1.7], "RPBE": [-2.0, 0.5, 2.3], "range": [3.6, 2.9, 2.5], "range_without_RPBE": [2.9, 2.4, 2.0]}}, "from_the_gas": {"about": "Of an ideal gas that is trapped at every collision, and then either leaves or takes this step, on 15 sites a nm². It assumes a free way to where the path begins, which may be a ready hole in the layer, so the real chance may be orders of magnitude lower.", "collisions_per_site_and_s_at_10_Pa": [8400.0, 7600.0, 7000.0], "log10_chance_per_collision_if_the_way_in_is_free": {"rev-vdW-DF2": [-17.1, -15.0, -13.4], "r²SCAN+rVV10": [-16.6, -14.5, -13.1], "optB88-vdW": [-15.9, -14.0, -12.6], "RPBE": [-32.2, -27.4, -24.1], "range": [16.3, 13.4, 11.5], "range_without_RPBE": [1.2, 1.0, 0.8]}}}, "in_rev-vdW-DF2": {"apart": {"Si3H8*": "no bond to the slab", "H*": "H to 1 Mo and 1 Si", "SiH3SiH2SiH2*": "Si to 1 Si"}, "along_the_path": {"before": {"eV_against_the_top_on_the_structures_mesh": -0.11, "parting_Si1–H3_Å": 1.57, "bonded": "H to 1 Mo"}, "top": {"eV_against_the_top_on_the_structures_mesh": 0.0, "parting_Si1–H3_Å": 1.65, "bonded": "Si to 1 Mo and 1 Si; H to 1 Si; H to 1 Mo"}, "after": {"eV_against_the_top_on_the_structures_mesh": -0.34, "parting_Si1–H3_Å": 2.51, "bonded": "Si to 1 Mo and 1 Si; H to 1 Si; H to 1 Mo and 1 Si"}}, "at_the_top": {"bonds_to_the_slab_Å": {"Si1–Si(s)": [2.73], "Si1–Mo(s)": [3.05], "H2–Si(s)": [1.87], "H3–Mo(s)": [1.83]}, "own_bonds_Å": {"Si1–H2": 1.56, "Si1–H3": 1.65, "Si1–H4": 1.5, "Si1–Si5": 2.34, "Si5–H6": 1.48, "Si5–H7": 1.49, "Si5–Si8": 2.36, "Si8–H9": 1.49, "Si8–H10": 1.49, "Si8–H11": 1.49}, "bader_charge_e": 0.17, "bader_charges_e": {"Si1": 1.42, "Si5": 1.56, "Si8": 2.04}, "work_function_eV": {"the_layer_alone": 6.87, "with_it": 5.64}, "wavenumbers_cm-1": "103i 40 56 80 97 109 117 175 361 379 401 417 444 493 500 638 663 699 781 831 886 908 913 938 1022 1630 1750 2126 2156 2172 2175 2182 2228", "to_the_nearest_spectators_Å": ["H6–F(l) 2.69", "H2–F(l) 2.89", "H6–F(l) 2.93"], "structure_Å": "Si1 0.00 0.00 1.09; H2 -0.91 -1.22 0.74; H3 -0.05 1.02 -0.21; H4 -0.99 0.91 1.75; Si5 1.41 -0.94 2.71; H6 2.21 -2.06 2.16; H7 2.23 0.12 3.34; Si8 -0.32 -1.77 4.09; H9 -1.26 -2.57 3.25; H10 -1.04 -0.63 4.72; H11 0.30 -2.64 5.14; Mo(s) 0.59 0.53 -1.86; Si(s) -0.52 -1.64 -1.04; F(l) 2.76 -3.61 0.03; F(l) -1.20 -4.09 0.68; F(l) 5.08 -2.25 1.61"}}, "notes": ["In RPBE the reactant lies above the free molecule at this structure, so barriers and rates from that state mean little there."], "notes_on_the_results": {"doubts": ["Si3H8*, with the layer, moves an atom of the slab by about 1.5 Å, so it doesn't simply lie on the face as that was cut.", "H*, with the layer, moves an atom of the slab by about 1.55 Å, so it doesn't simply lie on the face as that was cut.", "SiH3SiH2SiH2*, with the layer, moves an atom of the slab by about 1.46 Å, so it doesn't simply lie on the face as that was cut.", "The top, with the layer, moves an atom of the slab by about 1.53 Å, so it doesn't simply lie on the face as that was cut."]}, "run_times": ["a search for a fragment's layers with the learned potential PET-MAD (113 atoms): 2,383 s on 16 vCPUs (AMD EPYC).", "anneals by molecular dynamics, and relaxations with a learned potential, and not DFT (102 atoms): 85 s on one shared H100.", "relaxations with a learned potential, and not DFT (102 atoms): 3 s on one shared H100.", "rev-vdW-DF2 relaxation of a slab in our DFT code, 5 runs (102 atoms): 80 to 124 s each on 16 vCPUs (AMD EPYC, Intel Xeon).", "rev-vdW-DF2 single point on a slab in our DFT code, with a search for lower electronic states, 4 runs (102 to 113 atoms): 23 to 264 s each on 16 vCPUs (AMD EPYC).", "a search for a fragment's poses with the learned potential PET-MAD (95 atoms): 628 s on 16 vCPUs (AMD EPYC).", "a search for a step's saddles with the learned potential PET-MAD, 3 runs (95 to 113 atoms): 1,623 to 4,017 s each on 16 vCPUs (AMD EPYC, Intel Xeon).", "a search for a fragment's poses among spectators with the learned potential PET-MAD (113 atoms): 897 s on 16 vCPUs (Intel Xeon).", "rev-vdW-DF2 search for a saddle and its ends in our DFT code, with the learned potential PET-MAD choosing the steps, 2 runs (113 atoms): 501 to 613 s each on 16 vCPUs (AMD EPYC).", "r²SCAN+rVV10 single point on a slab in our DFT code, with a search for lower electronic states, 2 runs (102 to 113 atoms): 177 to 320 s each on 16 vCPUs (AMD EPYC, Intel Xeon).", "optB88-vdW single point on a slab in our DFT code, with a search for lower electronic states, 2 runs (102 to 113 atoms): 51 to 64 s each on 16 vCPUs (AMD EPYC).", "RPBE single point on a slab in our DFT code, with a search for lower electronic states, 2 runs (102 to 113 atoms): 42 to 72 s each on 16 vCPUs (AMD EPYC).", "rev-vdW-DF2 force constants of an adsorbate by finite differences in our DFT code, 2 runs (113 atoms): 451 to 1,287 s each on 16 vCPUs (AMD EPYC, Intel Xeon)."]}